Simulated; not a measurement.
{"formula": "Sr3CoScO6", "space_group": "R-3c", "property": "band gap under pressure", "method": {"name": "r²SCAN+U (U = 2.3 eV on Co), from cells of slightly less and more volume with the shape and atoms relaxed, at 0 K", "program": "dft", "known_error": "In our tests of r²SCAN on nine mostly stiff crystals without moments, the gap's dE/d ln V was on average 1.0 eV from the measured one and its dE/dP 7 meV per GPa, though a soft crystal's error per GPa can be many times that."}, "notes": ["The remaining notes are on the crystal's structure and ground state.", "In a compound of low-spin Fe, Co or Ni without moments, the gap in r²SCAN+U can be too wide as well as too narrow."], "caution": "Some of these results are doubtful; see the notes after them.", "structure": {"cell": {"a": 9.62, "c": 10.743}, "sites": [["Sr", "18e", 0.3685, 0, 0.25], ["Co", "6b", 0, 0, 0], ["Sc", "6a", 0, 0, 0.25], ["O", "36f", 0.02, 0.1687, 0.3869]], "relaxed_in": "r²SCAN+U (U = 2.3 eV on Co)", "starting_structure": "a guess, made by putting other elements into another crystal's structure, and relaxing or resizing it with learned potentials"}, "values": {"gap_slope_with_pressure_meV_per_GPa": 6.6, "gap_slope_with_log_volume_eV": -0.85, "least_direct_gap_slope_with_log_volume_eV": -1.07, "hydrostatic_bulk_modulus_GPa": 130}, "ground_state": {"method": "r²SCAN+U", "program": "dft", "energy_above_hull_meV_per_atom": 0, "band_gap_eV": 3.23, "magnetic_order": "none"}, "notes_on_the_results": {"notes": ["With 2% less and more volume (steps of 0.02 in ln V), and the shape and atoms relaxed, the pressure changes by +2.71 and −2.48 GPa, which is a bulk modulus of 130 GPa. Each 1% of volume changes a by 0.36% and c by 0.27%.", "The r²SCAN+U gap changes by +17 meV when squeezed and by −17 meV when stretched, so dE/d ln V is −0.85 eV and dE/dP is 6.6 meV per GPa.", "The least direct gap changes by +21 meV when squeezed and by −22 meV when stretched, so its dE/d ln V is −1.07 eV and its dE/dP is 8.2 meV per GPa.", "A slope of under 1 eV in the volume is within the method's error, so even its sign is unsure."]}, "run_times": {"this_property": ["r²SCAN+U relaxation in a fixed cell, 5 runs (22 atoms, 128 k-points): from 10 s (2 steps) to 31 s (4 steps) on 16 vCPUs, summing to 73 s.", "r²SCAN+U single point with band energies, 3 runs (22 atoms, 128 k-points): from 9 s (bands at 25 k-points) to 26 s (bands at 26 k-points) on 16 vCPUs, summing to 47 s.", "Together these used 32 vCPU-minutes."]}}